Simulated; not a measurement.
{"formula": "Zn2GaSn", "space_group": "I-42d", "property": "Mössbauer parameters", "of": {"nucleus": "119Sn"}, "method": {"name": "r²SCAN", "program": "dft", "known_error": "In our tests its isomer shifts missed 27 measured ones by 0.12 mm/s on average, and its splittings were typically a quarter off, and too large for tin(II)."}, "notes": ["The parameters are for atoms at rest. Velocities are for the γ ray of 23.87 keV. The splitting has the sign of eQVzz, for the excited level's tabulated quadrupole moment Q of −132 mb (Stone, IAEA, INDC(NDS)-0833, 2021).", "The isomer shift is against CaSnO₃ or SnO₂, from the density at the nucleus by a straight line that is fitted to the measured shifts of 27 sites. How well it ranks similar crystals hasn't been tested.", "Spin–orbit coupling is left out, which can move the gradients at and beside Sn. In our tests it moved some heavy elements' by next to nothing, and Bi's in Bi₂Se₃ by over half.", "The remaining notes are on the crystal's structure and ground state.", "r²SCAN puts grey tin, the reference for Sn, about 0.1 eV per atom too far below white tin, the metal (against the real difference in Mehl et al., arXiv:2010.07168). So a metal's formation energy can be about 0.1 eV too high for each Sn atom, as our fit to measured intermetallics also finds, with a wide scatter. That changes its energy above the hull only where elemental Sn is a competing phase."], "values": {"sites": {"Sn": {"isomer_shift_mm_per_s": 2.17, "quadrupole_splitting_mm_per_s": 1.57, "Vzz_1e21_V_per_m2": -18.9, "asymmetry": 0, "Vzz_axis": "along c"}}}, "structure": {"cell": {"a": 4.418, "c": 16.585}, "sites": [["Zn", "8d", 0.1927, 0.25, 0.125], ["Ga", "4a", 0, 0, 0], ["Sn", "4b", 0, 0, 0.5]], "relaxed_in": "r²SCAN", "starting_structure": "a calculated one from the Alexandria database"}, "ground_state": {"method": "r²SCAN", "program": "dft", "energy_above_hull_meV_per_atom": 112, "magnetic_order": "none"}, "notes_on_the_results": {"notes": ["By Löwdin's projections, Sn's valence shell holds 1.60 s and 3.13 p electrons, of which the p orbital along the axis of Vzz holds 1.36 electrons, and the two across it 0.88 each on average. These counts move charge from anions to cations, so they compare only between sites with like neighbours, and to about 0.03 electron. In our tests such counts followed large changes of a gradient, but not always those of about 10%. In a few test crystals an s electron was worth about +3.6 mm/s of shift, and a p electron −0.4."]}, "run_times": {"this_property": ["r²SCAN single point with electric field gradients (8 atoms, 2,700 k-points): 11 s on 16 vCPUs (AMD EPYC).", "r²SCAN single point with electric field gradients (8 atoms, 1,125 k-points): 62 s on 4 vCPUs (Intel Xeon).", "r²SCAN single point (8 atoms, 512 k-points): 68 s on 4 vCPUs (Intel Xeon).", "Together these used 12 vCPU-minutes."]}}